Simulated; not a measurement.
{"formula": "C17H13NO2", "space_group": "P2_1", "property": "Bader charges", "method": {"name": "r²SCAN+rVV10, with Bader's analysis of the density", "program": "our DFT code", "known_error": "In our tests on over 100 crystals, our DFT code's and VASP's mean charges of an element differed by 0.01 e in the median, and by about 0.3 e at most, in perchlorates, where our DFT code's match a calculation with all the electrons."}, "notes": ["Sites are numbered by element in the order of the structure's list, and are given only where an element's atoms differ by 0.05 e or more.", "A Bader charge is not an oxidation state: in a salt it's usually smaller, and in an alloy it also counts how the atoms share the space.", "Our own script averages the atoms' charges, and gives any maximum of the density on a bond between two like atoms of a non-metal or metalloid to those atoms.", "The remaining notes are on the crystal's structure and ground state.", "In a crystal of molecules, the gap in r²SCAN+rVV10 was typically 35 to 45% narrower than by G₀W₀ in our tests."], "caution": "The crystal's structure or ground state is in some doubt; see the notes after the results.", "structure": {"cell": {"a": 5.09, "b": 13.857, "c": 8.37, "beta": 101.45}, "sites": [["C", "2a", -0.0072, 0, 0.3035], ["C", "2a", -0.0666, 0.0559, 0.7521], ["C", "2a", 0.0611, 0.3389, 0.9264], ["C", "2a", 0.115, 0.6615, 0.6502], ["C", "2a", 0.1581, 0.8421, 0.2188], ["C", "2a", 0.1779, 0.9172, 0.3336], ["C", "2a", 0.2347, 0.4935, 0.8337], ["C", "2a", 0.2634, 0.4167, 0.9455], ["C", "2a", 0.3495, 0.7683, 0.2415], ["C", "2a", 0.4071, 0.6407, 0.7221], ["C", "2a", 0.4315, 0.5655, 0.852], ["C", "2a", 0.3243, 0.9856, 0.9077], ["C", "2a", 0.3845, 0.9148, 0.4714], ["C", "2a", 0.3507, 0.0622, 0.0188], ["C", "2a", 0.4835, 0.4127, 0.0736], ["C", "2a", 0.4307, 0.3402, 0.5056], ["C", "2a", 0.4477, 0.2666, 0.6215], ["H", "2a", 0.0237, 0.7028, 0.7374], ["H", "2a", 0.1719, 0.5636, 0.1469], ["H", "2a", 0.2072, 0.5392, 0.36], ["H", "2a", 0.0378, 0.1231, 0.7364], ["H", "2a", 0.0999, 0.7065, 0.5414], ["H", "2a", 0.2025, 0.1191, 0.008], ["H", "2a", 0.2713, 0.3394, 0.3979], ["H", "2a", 0.3049, 0.2076, 0.6027], ["H", "2a", 0.3357, 0.7133, 0.1481], ["H", "2a", 0.3929, 0.9722, 0.5597], ["H", "2a", 0.5144, 0.7061, 0.7696], ["H", "2a", 0.5064, 0.353, 0.1588], ["H", "2a", 0.5086, 0.6135, 0.6268], ["O", "2a", 0.0779, 0.2726, 1.0257], ["O", "2a", 0.1167, 0.9771, 0.7799], ["N", "2a", 0.0496, 0.0759, 0.3927]], "relaxed_in": "r²SCAN+rVV10", "starting_structure": "a measured one from the Crystallography Open Database"}, "values": {"mean_charges_e": {"C": 0.16, "H": 0.06, "O": -1.17, "N": -1.19}, "charges_of_unlike_sites_e": {"C1": 0.72, "C2": 0.46, "C3": 1.0, "C4": 0.34, "C5": -0.04, "C6": -0.02, "C7": -0.04, "C8": -0.03, "C9": -0.04, "C10": 0.0, "C11": -0.01, "C12": 0.53, "C13": -0.02, "C14": -0.05, "C15": 0.0, "C16": -0.04, "C17": -0.04, "H1": 0.07, "H2": 0.04, "H3": 0.06, "H4": 0.03, "H5": 0.02, "H6": 0.11, "H7": 0.07, "H8": 0.06, "H9": 0.08, "H10": 0.09, "H11": 0.04, "H12": 0.09, "H13": 0.06}, "mean_basin_volumes_Å3": {"C": 9.5, "H": 6.1, "O": 16.3, "N": 14.3}}, "ground_state": {"method": "r²SCAN+rVV10", "program": "our DFT code", "energy_above_hull_meV_per_atom": 200, "magnetic_order": "none"}, "notes_on_the_results": {"notes": ["The remaining notes are on the crystal's structure and ground state.", "The crystal's relaxation moved far from the starting structure.", "Its volume ends 8% smaller and its cell's c ends 7% shorter than in the measured structure from which it began. The calculation leaves out thermal and zero-point expansion."]}, "run_times": {"this_property": ["Our DFT code, r²SCAN+rVV10 single point with Bader charges (66 atoms, 80 k-points): 55 s on 16 vCPUs (Intel Xeon)."]}}